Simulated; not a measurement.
{"formula": "Li2AcAlO4", "space_group": "I-42m", "property": "Bader charges", "method": {"name": "r²SCAN, with Bader's analysis of the density", "program": "our DFT code", "known_error": "In our tests on over 100 crystals, our DFT code's and VASP's mean charges of an element differed by 0.01 e in the median, and by about 0.3 e at most, in perchlorates, where our DFT code's match a calculation with all the electrons."}, "notes": ["A Bader charge is not an oxidation state: in a salt it's usually smaller, and in an alloy it also counts how the atoms share the space.", "Our own script averages the atoms' charges, and gives any maximum of the density on a bond between two like atoms of a non-metal or metalloid to those atoms.", "The values leave out spin–orbit coupling.", "The remaining notes are on the crystal's structure and ground state.", "The gap in r²SCAN is typically 20 to 30% too narrow, by our tests.", "With spin–orbit coupling a gap in r²SCAN is usually too narrow, so it needn't be nearer the real one than the gap without."], "structure": {"cell": {"a": 5.287, "c": 6.823}, "sites": [["Li", "4d", 0, 0.5, 0.25], ["Al", "2a", 0, 0, 0], ["Ac", "2b", 0, 0, 0.5], ["O", "8i", 0.1932, 0.1932, 0.1514]], "relaxed_in": "r²SCAN", "starting_structure": "a calculated one from the Alexandria database"}, "values": {"mean_charges_e": {"Li": 0.89, "Al": 2.54, "Ac": 2.25, "O": -1.64}, "mean_basin_volumes_Å3": {"Li": 3.1, "Al": 3.5, "Ac": 21.1, "O": 16.1}}, "ground_state": {"method": "r²SCAN", "program": "our DFT code", "energy_above_hull_meV_per_atom": 26, "magnetic_order": "none"}, "run_times": {"this_property": ["Our DFT code, r²SCAN single point with Bader charges (8 atoms, 384 k-points): 13 s on 4 vCPUs (Intel Xeon)."]}}